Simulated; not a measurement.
{"formula": "FeCr4F12", "space_group": "Immm", "property": "orbital make-up of the electronic states", "method": {"name": "r²SCAN+U (U = 2.5 eV on Fe and 1 eV on Cr), with Löwdin's projections of the states", "program": "our DFT code", "known_error": "In our tests on eleven compounds of Cr to Ni, VASP's U, which acts on other orbitals than our DFT code's, gave the d states 1 to 9 points more of the valence edge, in one made the lowest empty state another band's, and moved the d states' centre up by up to 0.4 eV and the anion's p down by up to 0.6 in the five where those were compared, while another choice of orbitals often changes a share by 10 to 60% of itself."}, "notes": ["Our DFT code projects the states on free atoms' orbitals, made orthogonal by Löwdin's method, and our own script averages over energy, so counts and shares are approximate.", "A shell's centre is the mean energy of the middle 80% of its filled states, over all its element's atoms, and its marks are the means around their 10% and 90% points. Its count includes its share of the bonds, so a formally empty shell has one too.", "What a shell has below the lowest energy that is counted, as in the 2s bands of N, O and F, is left out, so its count can be short.", "Energies are from the Fermi level, and states are counted down to −12 eV. A shell may have gaps between its marks, so its centre is a mean and needn't be a level. Weight in a distant band can pull a mark far out, and the centre too.", "The U lowers the filled states of the shell that it acts on and raises the empty ones, so these figures depend on its size.", "Densities of states are of both spins, and are converged to about 5%, except beside narrow peaks and in dips. Those at the Fermi level are averaged over about 0.1 eV, so beside a steep edge they take in its tail.", "The rest of the states lies in shells that aren't named, such as most elements' outer s, or in no orbital, as between the atoms. Most metals' empty p shells aren't projected on, so their neighbours' counts and shares take in part of that weight.", "The remaining notes are on the crystal's structure and ground state.", "r²SCAN+U can choose the wrong magnetic order, or give one to a crystal that really has none."], "caution": "The crystal's structure or ground state is in some doubt; see the notes after the results.", "structure": {"cell": {"a": 7.339, "b": 7.767, "c": 7.851}, "sites": [["Fe", "2a", 0, 0, 0], ["Cr", "8k", 0.25, 0.25, 0.25], ["F", "8l", 0, 0.3047, 0.3002], ["F", "8m", 0.1803, 0, 0.238], ["F", "8n", 0.1816, 0.2247, 0]], "relaxed_in": "r²SCAN+U (U = 2.5 eV on Fe and 1 eV on Cr)", "starting_structure": "a calculated one from the Alexandria database"}, "values": {"filled_shells": {"Fe 3d": {"electrons_per_atom": 6.1, "centre_eV": -5.72, "lower_mark_eV": -8.4, "upper_mark_eV": -2.7}, "Cr 3d": {"electrons_per_atom": 4.0, "centre_eV": -3.66, "lower_mark_eV": -8.0, "upper_mark_eV": -1.3}, "F 2p": {"electrons_per_atom": 5.7, "centre_eV": -6.89, "lower_mark_eV": -8.5, "upper_mark_eV": -5.4}}, "states_at_the_fermi_level_per_eV_per_atom": 0.2, "mean_states_per_eV_per_atom_in_ranges_from_the_fermi_level": {"−1.5 to 0 eV": 0.079, "−0.3 to 0 eV": 0.26, "0 to 0.3 eV": 0.13, "0 to 1.5 eV": 0.21}, "shares_at_the_fermi_level_percent": {"Cr 3d": 80, "F 2p": 12, "Fe 3d": 1, "the rest": 7}, "states_at_the_fermi_level_per_eV_per_atom_of_its_element": {"Fe 3d": 0.024, "Cr 3d": 0.69, "F 2p": 0.034}}, "ground_state": {"method": "r²SCAN+U", "program": "our DFT code", "energy_above_hull_meV_per_atom": 96, "magnetic_order": "antiferromagnetic", "kind_of_order_is_decided_in_this_method": false}, "notes_on_the_results": {"notes": ["Within 1.5 eV of the Fermi level the density of states, per eV and atom and averaged over about 0.1 eV, is highest (0.47) at +1.05 eV. Unaveraged, it is under 0.002, as in a gap or a very light band, from about −2.17 to −0.62 eV.", "The remaining notes are on the crystal's structure and ground state.", "The lowest calculated mixture of competing phases rests on the fitted energy of Fe, with which that metal's compounds are usually off by 0.1 eV for each of its atoms, and seldom by over 0.3. Alloys and other metal-rich compounds of Fe are left out in r²SCAN+U, and one of them might lower the mixture.", "The magnetic order is undecided, since the lowest states are too close to rank with confidence.", "The electrons with a U may settle in several states, and this is the lowest that a search found in this cell.", "The ground state's Fermi level lies about 0.6 eV above a gap of about 1.6 eV, with 4 electrons between them for every 34 atoms.", "The crystal comes out as a metal with its U, which suits insulators: a U favours moments, and an order of charges or orbitals that would open a gap can be missed."]}, "run_times": {"this_property": ["Our DFT code, r²SCAN+U single point with density of states (34 atoms, 5×5×5 k-mesh, 9×9×9 k-mesh for the density of states, spin-polarised): 10 min on 16 vCPUs (AMD EPYC)."]}}